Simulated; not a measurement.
{"material": "amorphous SiO₂/largely crystalline HfO₂ with an oxide layer of 75% Ca and 25% P", "family": "dipole layers between amorphous silica and largely crystalline hafnia", "design": {"dopant": "P", "codopant": "Ca", "share": 75}, "added_cations_1e14_per_cm2": {"Ca": 5.44, "P": 1.81}, "method": "Learned potentials made this structure. NEP89 quenched the two films, and PET-MAD relaxed them, and then, with every mass set to 25 u, melted the middle of the stack at 5000 K, held it at 3200 K for 4.5 ps, cooled it to 1400 K in 9 ps and then to 100 K, and relaxed it. r²SCAN at 500 eV (PAW, Γ point, dipole correction) then relaxed it for up to 12 steps, towards 0.12 eV/Å. Atoms tagged 0 stayed where the potentials put them, and those tagged 2 moved as one body. The undoped stacks' and crystalline oxides' values were calculated beforehand in the DFT code, with the same PAW files. A threshold shift is the vacuum step of a blank, which is the same stack with a layer of HfO₂, less this stack's. In trials with P alone, no chain of bonds joined the silica to the hafnia in 3 of 16 cells. The shift of such a cell is that of two separate faces with the oxide between them, and not of a bonded gate stack.", "check_against_measurements": "This method missed its check: for six elements, differences between mean shifts were 0.32 V off, where 0.25 was allowed and predicting no change gives 0.44. That supports a large change's direction, and not its size. The other quantities are unchecked. No measured shift was compared for Ca. No measured shift was compared for P.", "limits": "There is no silicon channel, gate metal or fixed charge, and the layer was put at the interface by hand. The potentials have no explicit long-range electrostatics. PET-MAD's energies favour large dipoles more than r²SCAN's do, so it probably exaggerates differences between layers. The slab's free faces can set its gap. The melt's height is fixed by an assumed volume for each oxide, which the added thickness mostly repeats.", "note": "This is one small glass. Its step scatters from glass to glass by 0.6 to 1.2 V, depending on the layer, so only the mean of many is a prediction. A state's shares are as the DFT code divides it among the atoms, and another division would give other shares.", "zero_of_the_shifts": "The blank only adds HfO₂ to HfO₂, which should shift nothing, yet its vacuum step lies 0.26 ± 0.05 V from that of the stack with no layer, for an unknown cause. So the zero of these shifts is unsure by about that much, and those from the blank were mostly more negative than the measured ones.", "threshold_shift_of_all_cells_V": {"mean": -0.69, "standard_error": 0.088, "cells": 128, "mean_from_the_stack_with_no_layer": -0.425}, "r2SCAN": {"vacuum_step_hafnia_less_silica_eV": 0.222, "slab_gap_eV": 3.82, "highest_filled_state_shares": {"O": 0.95, "Si": 0.0, "Hf": 0.03, "Ca": 0.02, "P": 0.0}, "lowest_empty_state_shares": {"O": 0.69, "Si": 0.24, "Hf": 0.01, "Ca": 0.06, "P": 0.0}, "threshold_shift_V": -1.897, "largest_force_left_eV_per_angstrom": 0.584, "dopants": {"Ca": {"effective_coordination_number": 5.04, "oxygen_bond_angstrom": 2.357, "share_of_its_oxygens_on_Si": 0.41, "share_of_its_oxygens_on_Hf": 0.74}, "P": {"effective_coordination_number": 3.87, "oxygen_bond_angstrom": 1.538, "share_of_its_oxygens_on_Si": 0.0, "share_of_its_oxygens_on_Hf": 0.57}}, "Si_O_Si_bridges": 43, "oxygens_on_one_Si": 10, "O_O_bonds": 0}, "structure_from_the_learned_potentials": {"cell_angstrom": [10.5, 10.5, 29.0], "elements": "O O O Si O O O Si Si Si O O O O Si O O O O O O O O O O Si Si O O O Si Si O Si O O Si O O O Si Si Si O Si O O Si O O O O O O O O Si O Si O O Si Si O Si O Si Si O Si O O O Hf O O Hf O O Hf O O O Hf O O Hf Hf Hf O O Hf Hf O O O Hf Hf O O O O O O O Hf O Hf Hf Hf O O O O O O O Hf O O Hf O O Hf O Hf O O O Hf Hf O Hf O O O O O O O O Hf Hf O Ca Ca Ca O O Ca O O Ca O O Ca O O P O P O O", "tags": "1001110110101101100000101001101011100010000010100111001000101100001101112212211111121222211122112122221221111212122211112211211111112121122221211111111111111111111", "positions_angstrom": [[6.534, 9.468, 12.541], [8.244, 7.063, 5.18], [1.873, 1.411, 6.999], [2.639, 5.048, 11.287], [5.956, 5.182, 15.075], [2.352, 6.173, 10.146], [1.326, 9.439, 7.268], [7.269, 5.782, 11.124], [9.877, 2.687, 9.632], [7.905, 9.722, 8.475], [7.171, 4.159, 11.657], [9.821, 8.393, 6.458], [8.554, 6.396, 11.826], [1.425, 4.471, 12.062], [4.308, 3.884, 6.388], [2.399, 0.416, 11.819], [5.94, 3.001, 9.722], [9.495, 9.501, 8.805], [7.973, 9.884, 5.264], [5.726, 4.216, 5.665], [7.394, 2.097, 5.532], [3.8, 10.243, 7.493], [10.275, 10.467, 11.74], [7.485, 3.846, 7.581], [7.383, 5.742, 9.475], [7.238, 3.66, 5.968], [0.405, 1.994, 6.748], [0.556, 2.217, 10.624], [5.884, 7.276, 16.711], [1.698, 5.361, 7.735], [6.01, 8.862, 14.019], [2.68, 9.256, 8.116], [3.635, 3.925, 10.588], [3.283, 9.845, 11.013], [8.44, 2.184, 10.211], [7.784, 0.582, 7.594], [1.443, 4.853, 6.204], [3.001, 4.612, 5.694], [3.687, 5.769, 12.378], [8.394, 4.509, 5.19], [8.338, 4.94, 8.439], [3.43, 1.327, 7.389], [1.965, 6.646, 8.674], [0.536, 7.417, 8.731], [6.295, 10.414, 11.23], [4.382, 4.26, 7.992], [9.53, 4.281, 9.393], [0.031, 8.687, 7.861], [7.431, 8.528, 7.437], [2.422, 9.622, 9.657], [0.882, 1.947, 13.262], [4.767, 10.434, 10.742], [0.649, 3.451, 6.111], [0.347, 5.81, 5.401], [7.187, 9.852, 9.946], [4.195, 2.248, 6.301], [9.213, 5.822, 5.716], [9.158, 5.789, 7.343], [6.217, 4.023, 16.219], [9.852, 1.128, 5.868], [2.735, 4.432, 15.033], [0.858, 1.112, 11.88], [8.248, 0.815, 6.04], [3.086, 7.684, 8.055], [8.273, 8.459, 6.021], [10.147, 2.132, 8.144], [4.54, 7.145, 12.21], [4.416, 3.312, 9.315], [3.798, 1.894, 8.861], [7.062, 2.728, 10.832], [3.628, 8.336, 11.578], [5.895, 6.648, 11.431], [9.267, 1.105, 21.544], [5.344, 9.942, 22.245], [9.425, 6.544, 15.03], [4.07, 2.799, 23.443], [5.543, 6.262, 21.933], [4.984, 2.603, 19.82], [9.591, 8.051, 21.126], [4.394, 4.454, 19.29], [2.688, 4.707, 18.332], [7.626, 3.043, 18.982], [3.287, 1.25, 17.659], [2.963, 7.824, 23.189], [8.129, 6.597, 18.1], [1.175, 4.475, 21.75], [5.437, 2.729, 21.902], [7.897, 1.062, 23.081], [0.506, 6.471, 21.732], [9.717, 1.425, 18.407], [9.939, 4.27, 18.26], [7.745, 1.045, 18.548], [2.723, 4.478, 23.052], [3.524, 9.779, 23.638], [9.069, 3.932, 21.22], [7.448, 6.816, 20.853], [0.105, 2.673, 22.009], [1.166, 0.956, 18.457], [6.142, 8.21, 22.734], [6.992, 6.05, 23.43], [3.929, 4.382, 21.407], [6.458, 4.448, 21.526], [7.785, 4.355, 16.507], [8.857, 9.583, 23.043], [1.269, 8.42, 22.28], [1.076, 4.575, 19.422], [0.937, 2.217, 16.766], [4.319, 0.738, 19.356], [9.456, 2.944, 16.796], [8.118, 7.684, 22.604], [5.503, 10.08, 14.958], [9.266, 2.732, 23.562], [3.338, 1.749, 14.792], [1.592, 2.808, 23.615], [1.694, 6.233, 23.494], [1.247, 0.816, 22.074], [5.083, 9.554, 20.115], [8.292, 4.866, 19.498], [5.179, 6.138, 19.844], [1.972, 6.466, 20.281], [10.354, 9.912, 21.481], [3.997, 7.852, 21.531], [9.546, 8.767, 16.912], [4.626, 1.045, 16.086], [6.281, 0.119, 23.82], [7.455, 6.524, 16.016], [5.793, 0.656, 17.889], [2.522, 10.209, 19.554], [10.024, 5.966, 19.944], [2.926, 8.199, 19.716], [1.583, 2.836, 14.939], [7.903, 9.486, 19.023], [8.029, 4.376, 22.928], [4.902, 7.708, 13.701], [6.56, 1.001, 21.516], [0.045, 9.798, 19.535], [8.099, 1.398, 16.565], [6.791, 2.814, 23.411], [9.422, 6.108, 22.94], [3.947, 1.003, 21.567], [4.148, 6.09, 23.452], [9.303, 8.058, 19.062], [2.822, 1.198, 23.213], [1.177, 2.594, 19.897], [9.739, 8.428, 11.713], [6.062, 7.972, 18.784], [8.439, 10.102, 15.297], [5.753, 2.63, 15.564], [0.597, 6.974, 13.218], [4.426, 3.797, 13.825], [5.295, 4.405, 17.488], [9.864, 8.912, 14.099], [3.86, 6.202, 16.41], [6.608, 1.447, 11.74], [3.706, 7.781, 18.095], [10.025, 4.887, 13.048], [0.836, 7.714, 18.146], [1.036, 7.789, 15.617], [10.426, 7.547, 14.438], [10.128, 3.603, 15.037], [0.587, 8.603, 16.921], [1.285, 9.93, 16.918], [7.31, 8.191, 14.696]]}, "structure_after_r2SCAN": {"cell_angstrom": [10.5, 10.5, 29.0], "elements": "O O O Si O O O Si Si Si O O O O Si O O O O O O O O O O Si Si O O O Si Si O Si O O Si O O O Si Si Si O Si O O Si O O O O O O O O Si O Si O O Si Si O Si O Si Si O Si O O O Hf O O Hf O O Hf O O O Hf O O Hf Hf Hf O O Hf Hf O O O Hf Hf O O O O O O O Hf O Hf Hf Hf O O O O O O O Hf O O Hf O O Hf O Hf O O O Hf Hf O Hf O O O O O O O O Hf Hf O Ca Ca Ca O O Ca O O Ca O O Ca O O P O P O O", "tags": "1001110110101101100000101001101011100010000010100111001000101100001101112212211111121222211122112122221221111212122211112211211111112121122221211111111111111111111", "positions_angstrom": [[6.486, 9.492, 12.317], [8.244, 7.063, 5.18], [1.873, 1.411, 6.999], [2.824, 5.076, 11.322], [6.544, 5.504, 14.458], [2.267, 6.065, 10.144], [1.326, 9.439, 7.268], [7.312, 5.871, 11.04], [9.876, 2.71, 9.621], [7.905, 9.722, 8.475], [7.104, 4.246, 11.563], [9.821, 8.393, 6.458], [8.669, 6.451, 11.624], [1.849, 4.26, 12.26], [4.308, 3.884, 6.388], [2.165, 0.317, 11.772], [6.0, 2.958, 9.604], [9.495, 9.501, 8.805], [7.973, 9.884, 5.264], [5.726, 4.216, 5.665], [7.394, 2.097, 5.532], [3.8, 10.243, 7.493], [9.891, 10.664, 11.715], [7.485, 3.846, 7.581], [7.366, 5.775, 9.398], [7.238, 3.66, 5.968], [0.405, 1.994, 6.748], [0.541, 2.288, 10.651], [6.409, 7.791, 15.939], [1.698, 5.361, 7.735], [6.342, 8.987, 13.934], [2.68, 9.256, 8.116], [3.821, 3.976, 10.589], [3.243, 9.909, 11.011], [8.446, 2.233, 10.195], [7.784, 0.582, 7.594], [1.443, 4.853, 6.204], [3.001, 4.612, 5.694], [3.882, 5.927, 12.238], [8.394, 4.509, 5.19], [8.338, 4.94, 8.439], [3.43, 1.327, 7.389], [1.965, 6.646, 8.674], [0.536, 7.417, 8.731], [6.215, 10.518, 11.145], [4.382, 4.26, 7.992], [9.545, 4.31, 9.394], [0.031, 8.687, 7.861], [7.431, 8.528, 7.437], [2.399, 9.611, 9.646], [0.685, 1.743, 13.344], [4.66, 10.632, 10.716], [0.649, 3.451, 6.111], [0.347, 5.81, 5.401], [7.084, 9.936, 9.848], [4.195, 2.248, 6.301], [9.213, 5.822, 5.716], [9.158, 5.789, 7.343], [6.768, 4.38, 15.642], [9.852, 1.128, 5.868], [3.334, 4.725, 14.667], [0.692, 1.11, 11.877], [8.248, 0.815, 6.04], [3.086, 7.684, 8.055], [8.273, 8.459, 6.021], [10.147, 2.132, 8.144], [4.715, 7.32, 12.162], [4.469, 3.298, 9.291], [3.798, 1.894, 8.861], [7.064, 2.781, 10.782], [3.704, 8.445, 11.566], [6.017, 6.818, 11.305], [9.768, 1.477, 20.897], [5.844, 10.314, 21.597], [9.968, 6.767, 14.549], [4.57, 3.171, 22.795], [6.043, 6.634, 21.285], [5.502, 2.984, 19.171], [10.102, 8.427, 20.476], [4.906, 4.841, 18.66], [3.203, 5.063, 17.704], [8.21, 3.328, 18.21], [3.75, 1.656, 17.076], [3.464, 8.197, 22.541], [8.602, 6.943, 17.468], [1.676, 4.847, 21.102], [5.937, 3.101, 21.255], [8.398, 1.434, 22.433], [1.006, 6.843, 21.085], [10.236, 1.715, 17.725], [10.467, 4.616, 17.652], [8.248, 1.302, 17.752], [3.224, 4.85, 22.404], [4.024, 10.152, 22.99], [9.565, 4.295, 20.552], [7.948, 7.209, 20.219], [0.605, 3.045, 21.362], [1.685, 1.307, 17.834], [6.643, 8.583, 22.086], [7.492, 6.422, 22.782], [4.43, 4.754, 20.759], [6.958, 4.82, 20.878], [8.343, 4.684, 15.896], [9.358, 9.955, 22.395], [1.769, 8.792, 21.632], [1.605, 4.94, 18.796], [1.47, 2.586, 16.162], [4.838, 1.102, 18.756], [9.966, 3.259, 16.237], [8.619, 8.056, 21.956], [5.697, 10.237, 14.698], [9.766, 3.104, 22.914], [3.8, 2.114, 14.085], [2.093, 3.18, 22.967], [2.194, 6.606, 22.846], [1.748, 1.188, 21.426], [5.65, 9.945, 19.478], [8.826, 5.166, 18.82], [5.695, 6.515, 19.203], [2.5, 6.792, 19.676], [10.855, 10.284, 20.833], [4.497, 8.224, 20.883], [10.201, 9.03, 16.266], [5.005, 1.402, 15.526], [6.781, 0.491, 23.172], [8.009, 6.882, 15.455], [6.262, 1.031, 17.244], [3.048, 10.558, 18.922], [10.528, 6.344, 19.28], [3.387, 8.537, 19.054], [2.074, 3.267, 14.35], [8.431, 9.797, 18.304], [8.53, 4.748, 22.28], [5.178, 7.801, 13.642], [7.061, 1.373, 20.868], [0.568, 10.148, 18.888], [8.677, 1.66, 15.803], [7.291, 3.187, 22.763], [9.922, 6.48, 22.292], [4.447, 1.375, 20.919], [4.649, 6.462, 22.804], [9.84, 8.398, 18.425], [3.323, 1.57, 22.565], [1.67, 2.944, 19.257], [9.816, 8.508, 11.463], [6.553, 8.343, 18.121], [9.495, 10.732, 14.216], [6.219, 2.972, 15.068], [1.125, 6.919, 12.737], [4.986, 4.002, 13.369], [5.882, 4.885, 16.895], [10.685, 9.0, 13.543], [4.372, 6.581, 15.77], [6.582, 1.533, 11.697], [4.249, 8.133, 17.475], [10.232, 5.053, 12.709], [1.477, 8.092, 17.631], [1.7, 7.869, 15.135], [11.1, 7.618, 13.97], [10.659, 4.048, 14.541], [1.228, 8.884, 16.337], [1.922, 10.208, 16.224], [7.922, 8.596, 14.144]]}, "run_times": ["melt and quench of 2 cells with the learned potential PET-MAD, 64 runs (163 atoms): 2,156 to 5,299 s each on 4 vCPUs (AMD EPYC, Intel Xeon).", "r²SCAN relaxation, 128 runs (163 atoms): 114 to 1,486 s each on 16 vCPUs (AMD EPYC, Intel Xeon).", "HSE06 single point, 4 runs (163 atoms): 415 to 686 s each on 16 vCPUs (AMD EPYC, Intel Xeon)."]}